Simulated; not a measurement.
{"formula": "V12MoAu3", "space_group": "Pmmm", "property": "altermagnetism and spin splitting", "method": {"name": "r²SCAN", "program": "dft", "known_error": "Its classing of a given order agreed with a second analysis for all 137 antiferromagnets in our tests, so it is as sure as the calculated order and structure."}, "notes": ["In the calculated order, spins are opposed in all of the V3–V3 pairs at 2.40 Å and in all of the V4–V4 pairs at 2.42 Å. An element's sites are numbered as they come in the structure. The real crystal's pattern can be another.", "The values leave out spin–orbit coupling.", "The remaining notes are on the crystal's structure and ground state.", "r²SCAN can give a metal moments that are too large, or that the real one lacks, and can choose the wrong order."], "caution": "The crystal's structure or ground state is in some doubt; see the notes after the results.", "structure": {"cell": {"a": 4.853, "b": 4.853, "c": 9.692}, "sites": [["V", "2m", 0, 0.2562, 0], ["V", "2n", 0, 0.2493, 0.5], ["V", "2s", 0.5, 0, 0.1238], ["V", "2s", 0.5, 0, 0.3751], ["V", "4x", 0.2547, 0.5, 0.2445], ["Mo", "1f", 0.5, 0.5, 0], ["Au", "1h", 0.5, 0.5, 0.5], ["Au", "2q", 0, 0, 0.2485]], "relaxed_in": "r²SCAN", "starting_structure": "a calculated one from the Alexandria database"}, "values": {"is_altermagnet": false, "largest_spin_moment_within_a_sphere_μB": 1.2}, "ground_state": {"method": "r²SCAN", "program": "dft", "energy_above_hull_meV_per_atom": 22, "magnetic_order": "antiferromagnetic"}, "notes_on_the_results": {"notes": ["It isn't an altermagnet, since an inversion takes one spin's atoms to the other's, which makes the two spins' bands the same at every k-point. None of the orders that were searched is one.", "The remaining notes are on the crystal's structure and ground state.", "In its magnetic order, a distortion shifts atoms by up to 0.01 Å, which is averaged out in the structure that is given."]}}